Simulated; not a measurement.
{"material": "amorphous Ge₇Se₇₃Te₂₀", "family": "selector and phase-change alloys", "design": {"base": "Se", "second": "Ge", "second_percent": 7, "third": "Te", "third_percent": 20, "fourth": null, "fourth_percent": 0}, "nominal_atomic_percent": {"Ge": 7.0, "Se": 73.0, "Te": 20.0}, "method": "One cell of this glass. A learned potential (a NEP) made a melt of about 100 atoms at 1400 K. The DFT code then cooled it on r²SCAN+rVV10's own forces, from 1200 to 300 K at 14 K/ps under 0.3 GPa, at Γ, with large-core PAW datasets, a cutoff of 300 eV, a smearing of 0.15 eV, steps of 10 fs and a loose convergence of the electrons. It then relaxed the atoms and the volume at 0 K, with its usual datasets. One cell's values scatter about the glass's. The load was chosen to bring six trial glasses near their measured densities when a learned potential cooled them. So fast a quench leaves more disorder than a real glass has, and the composition may really crystallise or unmix. The DFT code calculated the cells in r²SCAN+rVV10 at Γ, without spin. A cell counts as relaxed if no force is over 0.15 eV/Å. A learned potential proposes how the ions follow a strain or a field, and directions in which it slides are pinned. That can leave one cell's modulus a fifth too high. The moduli are Voigt's averages, an upper bound. Neighbours are counted within 0.4 Å of the sum of their covalent radii but not across four-membered rings, and their means are over the atoms. The mean bond length averages each kind of bond's median. The formation energy is from the elements' crystals, in the same build and at the same cutoff but on their own k-meshes, with no correction. The electrons' responses are plain r²SCAN's. ε∞ and the Born charges are by perturbation theory, on a shifted 2×2×2 mesh. The spectrum is the DFT code's, of independent electrons on a 2×2×2 mesh, with the empty bands raised by HSE06's shift. Tauc's line is fitted where α is 100,000 to 400,000 per cm. The index is at 1550 nm, from that spectrum alone. The index leaves out the defects' absorption, below the Tauc gap or under 0.25 eV in r²SCAN. From that cut up to the foot of the range of Tauc's fit, or to 0.2 eV above the cut if that is higher, ε₂ is capped by a curve of Tauc's form, (1 − cut/E)², which is scaled to meet the spectrum there, so that ε₂ falls to zero with no step. That shape is a choice. The cut, and the share of ε₂ that the cap keeps, are the whole glass's. A nearly gapless cell's index can be a fifth from the others'.", "check_against_measurements": "None of these values has been checked against measurements.", "atoms_in_the_cell": {"Ge": 7, "Se": 73, "Te": 20}, "density_g_per_cm3": 4.566, "youngs_modulus_gpa": null, "mean_coordination": 2.18, "mean_bond_length_angstrom": 2.45, "formation_energy_ev_per_atom": 0.021, "static_dielectric_constant": 11.319, "refractive_index": 2.866, "tauc_gap_ev": 1.437, "bulk_modulus_gpa": null, "shear_modulus_gpa": null, "electronic_dielectric_constant": 8.375, "hse06_gap_between_levels_at_gamma_ev": 1.546, "failures": [], "structure_relaxed_by_dft": {"cubic_cell_side_angstrom": 14.751, "positions_angstrom": {"Ge": [[0.742, 8.749, 7.464], [0.838, 8.954, 0.548], [3.741, 2.9, 5.769], [7.296, 10.879, 10.257], [8.26, 11.952, 7.479], [2.07, 3.383, 12.563], [9.089, 5.683, 4.576]], "Se": [[4.288, 7.408, 1.733], [7.435, 11.603, 5.295], [2.136, 1.186, 8.521], [0.093, 9.073, 5.202], [13.236, 8.652, 0.982], [4.666, 13.329, 11.911], [0.451, 11.391, 5.358], [13.282, 2.574, 9.925], [2.368, 2.982, 0.163], [9.489, 6.536, 6.822], [12.917, 13.861, 3.432], [3.933, 3.331, 3.43], [12.653, 7.202, 13.976], [10.377, 0.559, 10.764], [8.559, 9.829, 8.506], [11.403, 7.824, 6.412], [4.297, 14.207, 3.405], [10.745, 11.596, 11.077], [8.072, 9.694, 0.191], [2.886, 11.649, 5.245], [1.57, 1.168, 11.8], [4.628, 3.826, 9.832], [4.244, 4.256, 12.135], [1.55, 9.525, 13.075], [10.16, 4.551, 0.378], [13.235, 6.35, 6.198], [0.3, 4.903, 12.006], [13.074, 8.4, 11.98], [8.538, 7.531, 14.142], [3.58, 9.993, 3.881], [13.06, 14.515, 12.455], [14.146, 1.529, 6.478], [10.128, 13.421, 7.373], [3.093, 14.055, 14.727], [1.611, 6.488, 10.877], [10.247, 6.983, 2.944], [9.589, 3.43, 4.284], [8.722, 3.347, 8.635], [3.337, 12.62, 10.167], [9.232, 13.115, 2.095], [5.609, 5.719, 0.766], [11.871, 11.785, 4.114], [6.624, 12.825, 8.976], [2.13, 4.312, 6.778], [14.221, 10.05, 9.007], [2.329, 14.488, 2.174], [7.172, 2.601, 13.974], [7.835, 6.844, 10.167], [14.665, 1.167, 13.581], [1.082, 11.002, 1.766], [8.617, 11.622, 12.143], [0.302, 3.548, 3.384], [12.053, 0.748, 9.08], [0.069, 12.349, 8.976], [4.08, 1.429, 14.465], [8.489, 3.109, 1.128], [12.008, 3.195, 14.434], [9.109, 14.666, 3.851], [12.405, 11.653, 0.284], [5.451, 11.385, 13.073], [5.675, 7.269, 9.383], [7.146, 13.927, 4.949], [6.775, 5.954, 4.151], [6.469, 6.598, 13.511], [7.445, 9.309, 2.422], [3.936, 8.051, 5.488], [14.726, 12.089, 14.749], [12.089, 2.224, 5.728], [14.491, 6.681, 8.18], [9.467, 9.099, 3.608], [5.868, 3.087, 6.813], [2.799, 7.605, 12.557], [1.066, 12.713, 11.021]], "Te": [[8.035, 4.373, 10.83], [12.228, 1.662, 1.72], [7.115, 13.475, 0.704], [3.141, 0.392, 6.258], [4.263, 1.267, 9.887], [5.365, 9.46, 11.204], [11.52, 14.025, 14.432], [6.079, 5.637, 6.582], [11.858, 11.719, 6.625], [3.341, 9.022, 7.694], [10.747, 5.295, 11.507], [12.442, 3.856, 3.692], [1.553, 5.44, 4.553], [7.825, 0.218, 13.277], [8.224, 0.94, 9.388], [10.979, 9.077, 10.727], [1.835, 6.73, 1.426], [11.943, 4.613, 9.214], [5.781, 1.608, 3.155], [0.242, 14.473, 4.754]]}}, "notes_on_the_results": {"why_null": "Values of youngs_modulus_gpa, bulk_modulus_gpa and shear_modulus_gpa that aren't known to be sound are left out."}, "run_times": ["melt and quench on a learned NEP in LAMMPS, and an anneal on PET-MAD-S 1.6, of which only 4 hot melts are used here, 6 runs (100 atoms): 658 to 1,035 s each on 4 vCPUs (AMD EPYC, Intel Xeon).", "r²SCAN+rVV10 dynamics in the DFT code, for one of a quench's four stages, 16 runs (100 atoms): 163 to 299 s each on one H100.", "r²SCAN+rVV10 relaxation, 4 runs (100 atoms): 177 to 590 s each on 8 vCPUs (Intel Xeon).", "r²SCAN optical spectrum and HSE06 levels in the DFT code, 4 runs (100 atoms): 158 to 253 s each on 16 vCPUs (Intel Xeon).", "r²SCAN+rVV10 elastic constants in the DFT code, with the ions' moves proposed by the learned potential PET-MAD-S 1.6, 4 runs (100 atoms): 212 to 366 s each on 16 vCPUs (AMD EPYC, Intel Xeon).", "r²SCAN response to a field in the DFT code, 4 runs (100 atoms): 20 to 29 s each on one H100.", "r²SCAN+rVV10 force constants in the DFT code, along moves proposed by the learned potential PET-MAD-S 1.6, 4 runs (100 atoms): 133 to 307 s each on 16 vCPUs (AMD EPYC, Intel Xeon)."]}